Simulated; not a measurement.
{"formula": "GaCrTiO6", "space_group": "P4_2nm", "property": "magnetic ordering temperature, exchange couplings and magnons", "method": {"name": "r²SCAN+U (U = 1 eV on Cr and 1.4 eV on Ti) fit to collinear orders' energies, with a classical Monte Carlo", "program": "The DFT code and UppASD 6.0.2", "known_error": "On oxides and fluorides with a U it was mostly too low, and came within a quarter of the measured ordering temperature for 7 of 9 in our first test but only 1 of 11 in a second, where it gave 0.1 to 2 times the measured one, and it was far too high for a ferromagnetic iodide."}, "notes": ["These values belong to the calculated collinear order, which may well not be the real one, and another order would have others.", "The couplings are from the energies of collinear orders, with the relaxed crystal held. 14 runs were made, in cells of up to 36 atoms. The k-meshes have 108 to 216 points.", "The Curie–Weiss temperature is much rougher than an ordering temperature, and can have the wrong sign where couplings compete.", "A coupling's neighbours are the number of such pairs that an atom of its first site has, on average.", "With the same couplings, quantum spins S would have mean-field and Curie–Weiss temperatures (S + 1)/S times as large as these classical ones.", "With a U the couplings and magnons may still be too strong. Classical spins order too low, which can hide that in the temperature.", "The remaining notes are on the crystal's structure and ground state.", "r²SCAN+U can choose the wrong magnetic order, or give one to a crystal that really has none."], "caution": "Some of these results are doubtful; see the notes after them.", "structure": {"cell": {"a": 4.483, "c": 8.843}, "sites": [["Ga", "2a", 0, 0, 0], ["Cr", "2a", 0, 0, 0.3315], ["Ti", "2a", 0, 0, 0.6604], ["O", "4c", 0.1941, 0.1941, 0.4967], ["O", "4c", 0.1948, 0.1948, 0.1744], ["O", "4c", 0.2117, 0.2117, 0.8334]], "relaxed_in": "r²SCAN+U (U = 1 eV on Cr and 1.4 eV on Ti)", "starting_structure": "a calculated one from the Alexandria database"}, "values": {"curie_temperature_K": 31, "mean_field_temperature_K": 42, "curie_weiss_temperature_K": 42, "model_keeps_the_order": true, "magnon_bandwidth_meV": 44, "spin_wave_stiffness_meV_Å2": 78, "exchange_stiffness_pJ_per_m": 0.35, "mean_spins_with_what_they_induce_μB": {"Cr": 1.0}, "chief_couplings": [{"pair": "Cr–Cr", "distance_Å": 4.48, "neighbours": 4, "J_meV": 1.99}, {"pair": "Cr–Cr", "distance_Å": 5.44, "neighbours": 4, "J_meV": 0.78}, {"pair": "Cr–Cr", "distance_Å": 5.44, "neighbours": 4, "J_meV": -0.25}, {"pair": "Cr–Cr", "distance_Å": 6.34, "neighbours": 2, "J_meV": 0.41}]}, "ground_state": {"method": "r²SCAN+U", "program": "dft", "energy_above_hull_meV_per_atom": 110, "magnetic_order": "ferromagnetic", "kind_of_order_is_decided_in_this_method": false}, "notes_on_the_results": {"notes": ["They are fitted to E = −Σ J e·e over pairs of unit vectors, so a positive J favours parallel spins. There are 5 couplings, out to 8.8 Å, which take in those of longer bonds. Of the couplings, 1 is too small to tell from none, and taken as none. The fit has no separate term for 3 bonds within that reach, the shortest at 6.34 Å, so their couplings are either missing or taken in by others. The fit misses the energies by 0.06 meV per spin, where those energies span 11 meV per spin. In this method it is a metal, whose couplings can reach much further than these cells show, so the fit is rougher than an insulator's.", "All of one atom's couplings add up to: Cr +10.9 meV.", "In the model this order is stable against every small turn, so no spiral, canting or other order lies lower.", "Moments this small change their size as they turn, which the model leaves out, so the temperatures may be wrong by a factor of two or more.", "The magnons are from linear spin-wave theory without anisotropy. Their stiffness is the geometric mean of three principal values that run from 42 to 110 meV Å². The higher magnons would be broadened by the electrons' spin flips. The model holds these small moments at a fixed size, so its magnons may be far off.", "The remaining notes are on the crystal's structure and ground state.", "The magnetic order is undecided, since the lowest states are too close to rank with confidence.", "The gap depends on the order: in r²SCAN+U and on the same k-points, another state, with opposed spins and no net moment, has a gap of 0.20 eV.", "In our tests on oxides of tetravalent or pentavalent Cr, so narrow a gap in r²SCAN with a U was typically a quarter of HSE06's. So it may be several times too narrow, though the only one that we could set against measurement was too wide."]}, "run_times": {"this_property": ["r²SCAN+U single point, 13 runs (spin-polarised): from 23 s (18 atoms, 216 k-points) to 81 s (36 atoms, 144 k-points) on 16 vCPUs (AMD EPYC), summing to 10 min.", "r²SCAN+U single point (18 atoms, 216 k-points, spin-polarised): 40 s on 4 vCPUs (AMD EPYC).", "UppASD, classical Heisenberg Monte Carlo temperature scan with the model's ground state and spin waves (2 spins and 14 couplings per cell, supercells of some thousands of spins): 20 s on 16 vCPUs (AMD EPYC).", "Together these used 2.9 vCPU-hours."]}}